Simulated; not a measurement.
{"step": "SiH4* → SiH3* + H*", "covered_by": "iPr-amd*, 2 in the cell, or 1.3 a nm²", "abbreviations": {"iPr-amd": "N,N'-diisopropylacetamidinate, C8H17N2"}, "face": "CoSi₂(111)", "about": "Part of a network of reactions for the thermal atomic layer deposition of CoSi2 on itself. The slab was cut from the crystal at rev-vdW-DF2's lattice (a = 5.349 Å), and is 10.7 Å thick, with its lowest 50% of atoms held and Si outermost. In rev-vdW-DF2 it had the lowest surface energy of 18 endings of 9 low-index faces that aren't polar, each in its smallest cell, at chemical potentials midway between those of the film's equilibria with its two neighbouring solids. In rev-vdW-DF2's tests of this slab with Cl, CO and an adatom, a finer k-mesh than the energies' moved an energy of adsorption by up to 0.02 eV (1.6%), a wider cell (where the site was the same) by 0.01 eV (1.2%), and more held layers by 0.09 eV (7.5%), where the percentages are of those energies' mean size.", "method": "Plane-wave PAW DFT in our DFT code. rev-vdW-DF2 made the structures and vibrations, from starts that learned potentials proposed, and r²SCAN+rVV10, optB88-vdW and RPBE are single points on those structures. optB88-vdW is close kin to rev-vdW-DF2, so their agreement shows little. RPBE has no dispersion, so it binds large fragments too weakly, to the slab and to each other. A star marks what is adsorbed. Energies are electronic, with no zero-point energy unless they say so. PET-MAD ran with D3 dispersion. The slab is Co48Si96, with its lowest 72 atoms held, in a cell of 1.49 nm² by 30 Å, with a dipole correction. Its k-mesh is 2×2 shifted for structures and 3×3 shifted for energies, which are extrapolated from a Gaussian smearing of 0.2 eV. Each energy had a search for lower electronic states. rev-vdW-DF2's also tested for a magnet, and the other methods have spin only where it found one. In a bond or a structure the slab's atoms are marked (s) and the layer's (l), and z is from the slab's highest atom under the layer alone. Atoms count as bonded within 1.22 times the sum of their covalent radii plus 0.1 Å, and hollows of different stacking aren't told apart. Wavenumbers are with the slab held still, so by the reduced mass the stretch of a bond to one of its atoms is too low, by up to about half where that atom is much the lighter. The layer is held still too, so the stretch of a heavy atom's bond to one of its light atoms can be several times too low. The layer's copies are spectators, and whatever the equation names is added to them. Every structure has that same count, which stay whole on the slab but are arranged anew, and its energy is taken against the layer alone, as its own search arranged it, which needn't be the lowest way. What is added can squeeze the spectators into the rest of a small cell, which can cost more than on a wide face at this coverage. Only a metal atom that is added, bare or in a complex, may bond to spectators, and not if one of its ligands is their like. Any other bond to one counts as another species, and so as another step. Whether such a layer would form, or last at a process's temperature, isn't tested here. Each reactant and product is at its lowest found, in a cell of its own with the whole layer. But SiH4* was sought by landing the free molecule, so a lower form may lie behind a barrier. A path may pass through such a form, and the values still count from the given one.", "the_layer_alone_in_rev-vdW-DF2": {"copies_by_their_bonds": {"N to 1 Co; N to 1 Si": 2}}, "search": "The learned potential PET-MAD began 18 scans and 40 guesses with the bonds half made, tried tops in 160 further arrangements of the spectators, and refined the lowest. DFT tried 3 of its lowest paths, and a lower one may exist. Moves between sites, of the spectators too, are taken to be faster than the step.", "known_errors": ["Against 15 barriers of small molecules on Ru, Rh, Ir and NiAl, derived from measurements (three are those of functionals that match molecular beams, one of them RPBE), the mean absolute error was 0.41 eV (46% of the mean size) in rev-vdW-DF2, 0.50 (55%) in r²SCAN+rVV10, 0.35 (39%) in optB88-vdW and 0.16 (18%) in RPBE. On average rev-vdW-DF2 put the 7 from the gas 0.56 eV (77%) too low, the 5 splittings on the surface 0.29 eV (31%) too low and the 3 recombinations 0.28 eV (22%) too high. In rev-vdW-DF2, 29 differences between them of over 0.2 eV (0.87 on average) were 58% off, and 86% had the right sign. So rev-vdW-DF2 missed our pass mark (0.2 eV and 25%, with differences under 50% off and 85% right in sign). RPBE met it. Trends between faces are barely tested. No measured case had a halogen, a precursor or a large ligand, or was on Mo or a silicide.", "That check is of clean faces. Among spectators only two values were checked, water's binding among O on Ru and CO's barrier to burning among O on Rh (with 0.44 of a layer, against the measured 0.5), and the mean absolute error was 0.18 eV (20% of the mean size) in rev-vdW-DF2, 0.33 (37%) in r²SCAN+rVV10, 0.18 (21%) in optB88-vdW and 0.27 (30%) in RPBE. These are too few for a pass.", "A lower arrangement may exist. A fragment that is no step's reactant has seldom had such a start.", "Of 161 random states and tops on covered faces, a search twice as long from another seed found one lower by over 0.1 eV for 29 (18%), by 1.12 eV at most, and only a higher one for 25. It found one for 1 of the 2 that had none.", "In 14 random cases with no spin in the narrower cells, VASP's r²SCAN+rVV10 gave the saddles' heights over their two ends within 0.008 eV of this program's on average (1.0% of their mean size), and 0.04 eV at worst."], "outcome": "The top is a saddle that was converged on DFT's forces, with a negative curvature along its mode. DFT relaxations from its two sides gave the structures before and after it. Those could stop at 0.05 eV/Å, so either may be a shelf and no true minimum.", "top_above_the_reactants_eV": {"covered": {"rev-vdW-DF2": 0.63, "r²SCAN+rVV10": 0.4, "optB88-vdW": 0.77, "RPBE": 1.3, "range": "0.90 eV, 116% of their mean size (0.37 eV without RPBE)"}}, "top_above_the_free_molecule_eV": {"covered": {"rev-vdW-DF2": 0.38, "r²SCAN+rVV10": 0.16, "optB88-vdW": 0.43, "RPBE": 1.48, "range": "1.32 eV, 216% of their mean size (0.27 eV without RPBE)", "signs": "agree"}}, "top_above_the_products_eV": {"covered": {"rev-vdW-DF2": 1.45, "r²SCAN+rVV10": 1.6, "optB88-vdW": 1.37, "RPBE": 1.78, "range": "0.41 eV, 26% of their mean size (0.23 eV without RPBE)"}}, "reaction_energy_eV": {"covered": {"rev-vdW-DF2": -0.83, "r²SCAN+rVV10": -1.2, "optB88-vdW": -0.6, "RPBE": -0.48, "range": "0.72 eV, 93% of their mean size (0.60 eV without RPBE)", "signs": "agree"}, "clean": {"rev-vdW-DF2": -1.02, "r²SCAN+rVV10": -1.31, "optB88-vdW": -0.86, "RPBE": -0.82}}, "rates": {"about": "By transition-state theory, at kT/h over the highest in free energy of the top and the two sides, with no tunnelling, diffusion or count of equivalent paths. Where two fragments meet, a constant is per site, and is to be multiplied by both coverages. The adsorbate's atoms vibrate harmonically on a rigid slab, with imaginary modes and those under 50 cm⁻¹ raised to that, which understates the entropy of what is loosely bound. They leave out the layer's own vibrations and the entropy of its arrangements.", "°C": [200, 300, 400], "forward": {"rev-vdW-DF2_zero_point_change_to_the_top_eV": -0.04, "rev-vdW-DF2_prefactor_over_the_top_at_300_°C_per_s": "3.2e+11", "log10_rate_constant_per_s": {"rev-vdW-DF2": [5.3, 6.3, 7.1], "r²SCAN+rVV10": [7.7, 8.4, 8.8], "optB88-vdW": [3.7, 5.1, 6.0], "RPBE": [-1.9, 0.4, 2.1], "range": [9.6, 8.0, 6.7], "range_without_RPBE": [4.0, 3.3, 2.8]}}, "backward": {"rev-vdW-DF2_zero_point_change_to_the_top_eV": 0.0, "rev-vdW-DF2_prefactor_over_the_top_at_300_°C_per_s": "5.1e+13", "log10_rate_constant_per_s": {"rev-vdW-DF2": [-1.8, 0.9, 2.9], "r²SCAN+rVV10": [-3.4, -0.4, 1.8], "optB88-vdW": [-0.9, 1.7, 3.5], "RPBE": [-5.3, -1.9, 0.4], "range": [4.4, 3.6, 3.1], "range_without_RPBE": [2.5, 2.1, 1.7]}}, "from_the_gas": {"about": "Of an ideal gas that is trapped at every collision, and then either leaves or takes this step, on 15 sites a nm². It assumes a free way to where the path begins, which may be a ready hole in the layer, so the real chance may be orders of magnitude lower.", "collisions_per_site_and_s_at_10_Pa": [14000.0, 13000.0, 12000.0], "log10_chance_per_collision_if_the_way_in_is_free": {"rev-vdW-DF2": [-6.3, -5.5, -4.9], "r²SCAN+rVV10": [-4.0, -3.6, -3.2], "optB88-vdW": [-6.9, -6.0, -5.3], "RPBE": [-18.1, -15.2, -13.1], "range": [14.1, 11.6, 9.9], "range_without_RPBE": [2.9, 2.4, 2.1]}}}, "in_rev-vdW-DF2": {"apart": {"SiH4*": "it lies clear of the slab", "H*": "H to 1 Co and 1 Si", "SiH3*": "Si to 1 Co and 1 Si; H to 1 Si"}, "along_the_path": {"before": {"eV_against_the_top_on_the_structures_mesh": -0.51, "parting_Si1–H2_Å": 1.49, "bonded": "it lies clear of the slab"}, "top": {"eV_against_the_top_on_the_structures_mesh": 0.0, "parting_Si1–H2_Å": 1.54, "bonded": "no bond to the slab"}, "after": {"eV_against_the_top_on_the_structures_mesh": -0.73, "parting_Si1–H2_Å": 2.07, "bonded": "Si to 1 Co and 1 Si; H to 1 Co and 1 Si"}}, "at_the_top": {"bonds_to_the_slab_Å": "none, and the nearest contact is 1.95 Å", "own_bonds_Å": {"Si1–H2": 1.54, "Si1–H3": 1.5, "Si1–H4": 1.49, "Si1–H5": 1.49}, "bader_charge_e": -0.04, "bader_charges_e": {"Si1": 2.54, "H2": -0.61, "H3": -0.66, "H4": -0.65, "H5": -0.65}, "work_function_eV": {"the_layer_alone": 3.42, "with_it": 3.05}, "wavenumbers_cm-1": "127i 15 102 152 244 269 756 784 836 906 913 1698 2085 2164 2184", "to_the_nearest_spectators_Å": ["Si1–H(l) 3.25", "Si1–H(l) 3.26"]}}, "notes": ["Some of the clean face's values are from a cell of another width.", "On the clean face, the Si–H distance is already 2.01 Å in the minimum before the saddle, which is past what counts as a bond. ", "The two faces' tops are bound in unlike ways, so their difference includes a change of path.", "Where a top lies below the reactants or the products, the barrier is only the rise to the higher of those.", "In RPBE the reactant lies above the free molecule at this structure, so barriers and rates from that state mean little there."], "run_times": ["a search for a fragment's layers with the learned potential PET-MAD (279 atoms): 5,493 s on 16 vCPUs (AMD EPYC).", "anneals by molecular dynamics, and relaxations with a learned potential, and not DFT (198 atoms): 154 s on one shared H100.", "relaxations with a learned potential, and not DFT (198 atoms): 2 s on one shared H100.", "rev-vdW-DF2 relaxation of a slab in our DFT code, 4 runs (198 atoms): 214 to 551 s each on 16 vCPUs (AMD EPYC).", "rev-vdW-DF2 single point on a slab in our DFT code, with a search for lower electronic states, 3 runs (198 atoms): 85 to 1,160 s each on 16 vCPUs (AMD EPYC).", "a search for a fragment's poses with the learned potential PET-MAD (149 atoms): 226 s on 16 vCPUs (AMD EPYC).", "a search for a step's saddles with the learned potential PET-MAD, 2 runs (149 to 203 atoms): 4,408 to 7,807 s each on 16 vCPUs (AMD EPYC, Intel Xeon).", "a search for a fragment's poses among spectators with the learned potential PET-MAD (203 atoms): 799 s on 16 vCPUs (Intel Xeon).", "rev-vdW-DF2 search for a saddle and its ends in our DFT code, with the learned potential PET-MAD choosing the steps (203 atoms): 7,396 s on 16 vCPUs (Intel Xeon).", "r²SCAN+rVV10 single point on a slab in our DFT code, with a search for lower electronic states (198 atoms): 479 s on 16 vCPUs (Intel Xeon).", "optB88-vdW single point on a slab in our DFT code, with a search for lower electronic states (198 atoms): 148 s on 16 vCPUs (AMD EPYC).", "RPBE single point on a slab in our DFT code, with a search for lower electronic states (198 atoms): 284 s on 16 vCPUs (Intel Xeon).", "rev-vdW-DF2 single point on a slab in our DFT code, with a search for lower electronic states (203 atoms): 1,184 s on 32 vCPUs (Intel Xeon).", "r²SCAN+rVV10 single point on a slab in our DFT code, with a search for lower electronic states (203 atoms): 290 s on 32 vCPUs (AMD EPYC).", "optB88-vdW single point on a slab in our DFT code, with a search for lower electronic states (203 atoms): 60 s on 32 vCPUs (AMD EPYC).", "RPBE single point on a slab in our DFT code, with a search for lower electronic states (203 atoms): 52 s on 32 vCPUs (AMD EPYC).", "rev-vdW-DF2 force constants of an adsorbate by finite differences in our DFT code (203 atoms): 1,108 s on 16 vCPUs (Intel Xeon)."]}